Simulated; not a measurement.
{"material": "amorphous Hf₀.₈Al₀.₂O₁.₁₆N₀.₅ on InGaAs₂", "family": "amorphous insulators on silicon, germanium and other cubic channels", "design": {"channel": "InGaAs2", "host": "Hf", "guest": "Al", "share": 0.2, "nitrogen": 0.3}, "what": "one cell of amorphous Hf₀.₈Al₀.₂O₁.₁₆N₀.₅", "formula": "Al8Hf32N20O46", "method": "Quenched from the melt with the learned potential PET-MAD, which also gave the vibrations, and relaxed with its cell in r²SCAN (our DFT code). The gap with vibrations is from one snapshot, so its difference from the gap at rest is noisy. A gap is at Γ. It passes over one filled level for every 20 anions, and up to as many empty ones that are spread over fewer than ten atoms. The optical permittivity is from r²SCAN in VASP.", "check_against_measurements": {"summary": "This method failed its check, against internal photoemission from one group on 12 channels and photoemission from seven groups on silicon. Between channels, a change in the insulator's conduction edge over the channel's valence edge was 0.68 eV off (root mean square), where 0.5 was allowed and predicting no change gives 0.70. A change of insulator was 0.69 eV off for electrons, against 0.64, and 0.87 for holes, against 0.92. Without silica, both were about twice as far off as predicting no change. Against internal photoemission, the conduction edges of insulators other than silica lay 0.5 eV too low on silicon, on average, and 0.5 eV too high on germanium. Barriers for holes were 0.7 eV too high on average, and Al₂O₃'s and HfO₂'s on silicon 0.9 to 2.3 eV too high. Nine of the alloy channels weren't compared, SiGe among them. The channel's gap, which the barrier for electrons subtracts, is unchecked, as are the density, the permittivity and the bonds.", "properties": {}}, "caveats": ["By our own rule, a cell is partly crystallised if its cations' strongest Bragg peak is over half a perfect crystal's. Glassy ones have 0.15 to 0.4 of it, and some lie between.", "The hybrid's gaps of these glasses can miss those of real films by about 2 eV either way. Silica's is 9.9 eV against a measured 8.9 (Afanas'ev and Stesmans, 2000)."], "quench_ps": 14.1, "partly_crystallised": false, "density_g_cm3": 8.452, "optical_permittivity_zz": 4.726, "gap_ev": {"r2scan": 3.518, "hse06": 4.391, "dielectric_dependent_pbe0": 4.814, "dielectric_dependent_pbe0_with_vibrations": 4.524}, "cations": {"Al": {"anions_around": 4.375, "median_bond_angstrom": 1.835}, "Hf": {"anions_around": 6.156, "median_bond_angstrom": 2.127}}, "largest_force_left_ev_angstrom": 0.015, "structure_from_learned_potential": {"lattice_angstrom": [[11.111, 0.0, 0.0], [0.0, 11.111, 0.0], [0.0, 0.0, 11.111]], "sites_fractional": [["O", 0.6784, 0.7615, 0.8792], ["O", 0.8309, 0.3022, 0.9641], ["O", 0.7214, 0.5587, 0.4789], ["O", 0.4442, 0.908, 0.707], ["N", 0.2323, 0.6819, 0.1152], ["N", 0.7358, 0.2207, 0.3036], ["Hf", 0.5745, 0.1763, 0.1976], ["Hf", 0.816, 0.6204, 0.8252], ["Hf", 0.8062, 0.8675, 0.5444], ["O", 0.5527, 0.1308, 0.6254], ["Hf", 0.2515, 0.4833, 0.119], ["O", 0.8836, 0.076, 0.8026], ["N", 0.7262, 0.833, 0.3728], ["Hf", 0.8883, 0.8234, 0.265], ["Hf", 0.0575, 0.416, 0.3225], ["O", 0.9486, 0.9212, 0.6554], ["Hf", 0.9998, 0.0092, 0.0655], ["Hf", 0.4377, 0.2737, 0.6481], ["N", 0.8798, 0.4942, 0.6882], ["O", 0.4176, 0.419, 0.5492], ["Al", 0.9625, 0.3551, 0.7282], ["Hf", 0.3774, 0.9915, 0.0789], ["Hf", 0.388, 0.6999, 0.2592], ["O", 0.1012, 0.9345, 0.842], ["N", 0.0423, 0.128, 0.46], ["N", 0.8933, 0.4079, 0.4081], ["Hf", 0.1259, 0.7392, 0.4611], ["O", 0.3159, 0.9783, 0.4421], ["O", 0.5888, 0.5939, 0.2935], ["N", 0.9473, 0.7467, 0.8505], ["Al", 0.625, 0.6954, 0.4149], ["O", 0.2323, 0.3393, 0.2457], ["O", 0.0486, 0.1744, 0.9951], ["O", 0.0588, 0.3836, 0.8549], ["Hf", 0.6613, 0.1496, 0.4687], ["N", 0.0633, 0.497, 0.1364], ["Al", 0.5677, 0.0068, 0.7188], ["N", 0.8999, 0.0005, 0.2201], ["O", 0.9208, 0.7514, 0.4485], ["Al", 0.3897, 0.0847, 0.3587], ["N", 0.7657, 0.7558, 0.1293], ["O", 0.6362, 0.3296, 0.5041], ["O", 0.0186, 0.8116, 0.1004], ["Hf", 0.9084, 0.5722, 0.5144], ["Hf", 0.1976, 0.1902, 0.1357], ["Hf", 0.1032, 0.7488, 0.7463], ["Al", 0.1707, 0.8416, 0.1801], ["N", 0.2952, 0.7085, 0.4192], ["O", 0.178, 0.3689, 0.4588], ["N", 0.2232, 0.8421, 0.6377], ["Hf", 0.2755, 0.9697, 0.7807], ["O", 0.3617, 0.2102, 0.4601], ["Hf", 0.3773, 0.8352, 0.523], ["Hf", 0.3506, 0.699, 0.9655], ["O", 0.494, 0.7069, 0.0871], ["O", 0.5039, 0.8072, 0.3486], ["O", 0.3484, 0.8787, 0.9264], ["O", 0.2896, 0.1085, 0.9281], ["N", 0.6409, 0.5067, 0.9655], ["O", 0.3495, 0.3507, 0.7909], ["O", 0.3737, 0.5129, 0.9838], ["O", 0.4492, 0.6559, 0.8104], ["Hf", 0.0428, 0.6555, 0.0118], ["Al", 0.7072, 0.376, 0.0363], ["O", 0.7796, 0.7167, 0.6546], ["O", 0.7458, 0.4524, 0.1708], ["O", 0.6377, 0.5572, 0.7326], ["O", 0.2954, 0.1404, 0.6904], ["Hf", 0.7481, 0.1836, 0.8469], ["O", 0.0612, 0.5812, 0.3924], ["Al", 0.6029, 0.9177, 0.2894], ["Hf", 0.2035, 0.2519, 0.8393], ["N", 0.8128, 0.0573, 0.4932], ["Hf", 0.5924, 0.7381, 0.7129], ["O", 0.8563, 0.9453, 0.9659], ["O", 0.0164, 0.2542, 0.2102], ["O", 0.6637, 0.9058, 0.6515], ["O", 0.6293, 0.045, 0.8576], ["Hf", 0.9976, 0.3622, 0.0221], ["O", 0.3345, 0.8679, 0.1995], ["N", 0.0762, 0.2361, 0.6862], ["Hf", 0.6501, 0.6149, 0.1209], ["N", 0.8162, 0.2619, 0.6917], ["Hf", 0.501, 0.4825, 0.8518], ["O", 0.0824, 0.8319, 0.3134], ["O", 0.058, 0.6459, 0.6117], ["O", 0.1798, 0.6591, 0.8819], ["O", 0.9101, 0.5347, 0.9609], ["O", 0.5831, 0.3327, 0.7583], ["Hf", 0.9089, 0.1463, 0.33], ["Hf", 0.6969, 0.8822, 0.0135], ["Hf", 0.3694, 0.3823, 0.3808], ["Hf", 0.7129, 0.4087, 0.3456], ["O", 0.2087, 0.3306, 0.0149], ["Al", 0.9347, 0.9191, 0.8216], ["N", 0.3759, 0.1392, 0.1953], ["O", 0.5217, 0.3323, 0.2908], ["O", 0.6232, 0.2423, 0.0349], ["N", 0.5737, 0.9774, 0.1252], ["O", 0.5307, 0.7159, 0.5475], ["Hf", 0.7117, 0.4149, 0.6421], ["Hf", 0.9351, 0.1129, 0.6231], ["O", 0.3593, 0.5202, 0.2601], ["Hf", 0.1789, 0.2071, 0.5347], ["N", 0.1716, 0.0039, 0.1254], ["N", 0.5519, 0.0588, 0.3595]]}, "structure_after_r2scan": {"lattice_angstrom": [[11.068, 0.211, 0.119], [0.211, 11.2, 0.096], [0.119, 0.096, 11.011]], "sites_fractional": [["O", 0.6747, 0.7597, 0.8783], ["O", 0.8331, 0.3012, 0.9564], ["O", 0.7171, 0.5621, 0.4765], ["O", 0.4487, 0.9091, 0.715], ["N", 0.2307, 0.6801, 0.1177], ["N", 0.7351, 0.2228, 0.3018], ["Hf", 0.5741, 0.1797, 0.1978], ["Hf", 0.8164, 0.6184, 0.8237], ["Hf", 0.8097, 0.8667, 0.5417], ["O", 0.5628, 0.1328, 0.6332], ["Hf", 0.2502, 0.4833, 0.1234], ["O", 0.8702, 0.0723, 0.7971], ["N", 0.7261, 0.8347, 0.372], ["Hf", 0.8885, 0.8276, 0.257], ["Hf", 0.0541, 0.4037, 0.325], ["O", 0.9533, 0.9146, 0.6564], ["Hf", 0.01, 0.0124, 0.0471], ["Hf", 0.4402, 0.2752, 0.6507], ["N", 0.882, 0.4901, 0.687], ["O", 0.4134, 0.4221, 0.553], ["Al", 0.9647, 0.3473, 0.7262], ["Hf", 0.3833, 0.9895, 0.0833], ["Hf", 0.3929, 0.698, 0.2601], ["O", 0.09, 0.9422, 0.8582], ["N", 0.0429, 0.1337, 0.4533], ["N", 0.8868, 0.4101, 0.4125], ["Hf", 0.1218, 0.7222, 0.4477], ["O", 0.3081, 0.9939, 0.4535], ["O", 0.5867, 0.5981, 0.2915], ["N", 0.941, 0.747, 0.8518], ["Al", 0.6243, 0.6998, 0.4129], ["O", 0.2332, 0.3368, 0.2467], ["O", 0.0571, 0.1785, 0.9854], ["O", 0.0608, 0.382, 0.8482], ["Hf", 0.6637, 0.1501, 0.4676], ["N", 0.0602, 0.498, 0.1374], ["Al", 0.5706, 0.005, 0.7238], ["N", 0.8996, 0.0019, 0.2093], ["O", 0.9216, 0.7487, 0.442], ["Al", 0.3932, 0.0887, 0.3649], ["N", 0.769, 0.7528, 0.1254], ["O", 0.6336, 0.3308, 0.504], ["O", 0.0226, 0.8159, 0.0937], ["Hf", 0.903, 0.5746, 0.5172], ["Hf", 0.2021, 0.1885, 0.1327], ["Hf", 0.0971, 0.7558, 0.7421], ["Al", 0.1713, 0.8414, 0.1747], ["N", 0.299, 0.7141, 0.4247], ["O", 0.1771, 0.3564, 0.4632], ["N", 0.2279, 0.8525, 0.655], ["Hf", 0.2751, 0.9689, 0.7888], ["O", 0.3723, 0.2124, 0.4692], ["Hf", 0.3702, 0.8401, 0.5259], ["Hf", 0.346, 0.6979, 0.9649], ["O", 0.4929, 0.7038, 0.0832], ["O", 0.5025, 0.8105, 0.3446], ["O", 0.3457, 0.8779, 0.9345], ["O", 0.2962, 0.1143, 0.9457], ["N", 0.6424, 0.5078, 0.9609], ["O", 0.3524, 0.3487, 0.7951], ["O", 0.3745, 0.512, 0.9857], ["O", 0.4461, 0.656, 0.8075], ["Hf", 0.039, 0.6576, 0.0118], ["Al", 0.7092, 0.3759, 0.0333], ["O", 0.7843, 0.7108, 0.6467], ["O", 0.7467, 0.4498, 0.167], ["O", 0.638, 0.5572, 0.7287], ["O", 0.3036, 0.1374, 0.7019], ["Hf", 0.7366, 0.1892, 0.8456], ["O", 0.065, 0.5681, 0.3923], ["Al", 0.6024, 0.9192, 0.2898], ["Hf", 0.2052, 0.2507, 0.843], ["N", 0.8181, 0.055, 0.4892], ["Hf", 0.5896, 0.7384, 0.7131], ["O", 0.852, 0.9477, 0.9694], ["O", 0.0142, 0.2565, 0.2043], ["O", 0.6691, 0.9034, 0.6552], ["O", 0.6279, 0.0437, 0.8633], ["Hf", 0.9975, 0.3662, 0.0202], ["O", 0.3323, 0.8633, 0.199], ["N", 0.08, 0.2224, 0.6881], ["Hf", 0.6534, 0.6164, 0.1158], ["N", 0.8197, 0.2619, 0.687], ["Hf", 0.5019, 0.4829, 0.8507], ["O", 0.0803, 0.8284, 0.3079], ["O", 0.0571, 0.653, 0.6107], ["O", 0.1766, 0.6651, 0.8809], ["O", 0.9108, 0.5344, 0.96], ["O", 0.5901, 0.3308, 0.7614], ["Hf", 0.9095, 0.1398, 0.3216], ["Hf", 0.6959, 0.8826, 0.009], ["Hf", 0.3626, 0.3834, 0.3867], ["Hf", 0.7114, 0.4111, 0.3452], ["O", 0.2057, 0.336, 0.0162], ["Al", 0.9257, 0.9194, 0.823], ["N", 0.3758, 0.1358, 0.201], ["O", 0.5151, 0.331, 0.2875], ["O", 0.6255, 0.2447, 0.0308], ["N", 0.5737, 0.976, 0.1265], ["O", 0.5291, 0.7244, 0.5474], ["Hf", 0.714, 0.4141, 0.6373], ["Hf", 0.9346, 0.1122, 0.6217], ["O", 0.3527, 0.5222, 0.2678], ["Hf", 0.1844, 0.1901, 0.5344], ["N", 0.1701, 0.0061, 0.1282], ["N", 0.5557, 0.06, 0.3628]]}, "run_times": ["r²SCAN and HSE06 on the channel's crystal in our DFT code (8 atoms): 279 s on 16 vCPUs (AMD EPYC).", "melt, quench and vibrations of the glass with PET-MAD, 6 runs (106 atoms): 945 to 2,847 s each on 4 vCPUs (AMD EPYC, Intel Xeon).", "r²SCAN relaxation of the glass in our DFT code, 6 runs (106 atoms): 215 to 670 s each on 16 vCPUs (AMD EPYC, Intel Xeon).", "levels of the glass in our DFT code, once with HSE06 and twice with dielectric-dependent PBE0, 6 runs (106 atoms): 436 to 1,176 s each on 16 vCPUs (AMD EPYC, Intel Xeon).", "melt and quench of the insulator on the channel with PET-MAD, 10 runs (247 atoms): 934 to 1,339 s each on 16 vCPUs (AMD EPYC).", "r²SCAN relaxation of the stack in our DFT code, 10 runs (247 atoms): 540 to 1,476 s each on 16 vCPUs (Intel Xeon)."]}